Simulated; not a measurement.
{"formula": "CaMgB12", "space_group": "P4/mmm", "property": "effective masses", "method": {"name": "r²SCAN without spin–orbit coupling or phonons, as the bare bands' conductivity masses, averaged over each edge's carriers at 300 K", "program": "The DFT code and BoltzTraP2 26.3.1"}, "notes": ["A carrier's mass is the harmonic mean over directions.", "The distance to the next band is the least at one k-point, among the states within 0.1 eV of the edge."], "caution": "Some of these results are doubtful; see the notes after them.", "structure": {"cell": {"a": 4.118, "c": 8.231}, "sites": [["Ca", "1a", 0, 0, 0], ["Mg", "1b", 0, 0, 0.5], ["B", "2h", 0.5, 0.5, 0.1016], ["B", "2h", 0.5, 0.5, 0.4001], ["B", "8t", 0.2015, 0.5, 0.2517]], "relaxed_in": "r²SCAN", "starting_structure": "a calculated one from the Alexandria database"}, "values": {"electron_mass_mₑ": 0.3, "electron_masses_by_direction_mₑ": {"in the ab plane": 0.29, "along c": 0.34}, "electron_density_of_states_mass_mₑ": 0.53, "effective_density_of_conduction_states_at_300_K_per_cm3": 9.8e+18, "conduction_bottom_at": "Γ", "distance_to_the_next_conduction_band_eV": 1.47, "hole_mass_mₑ": 0.31, "hole_density_of_states_mass_mₑ": 1.0, "effective_density_of_valence_states_at_300_K_per_cm3": 2.7e+19, "valence_top_at": "X", "distance_to_the_next_valence_band_eV": 0.14}, "ground_state": {"method": "r²SCAN", "program": "dft", "energy_above_hull_meV_per_atom": 64, "magnetic_order": "none"}, "notes_on_the_results": {"notes": ["The valence band comes within 0.02 eV of its top at Γ too.", "The gap of these bands, 0.31 eV, is well under HSE06's with spin–orbit coupling, 0.74, so a light band's mass is probably too light.", "The remaining notes are on the crystal's structure and ground state.", "In r²SCAN, a gap as narrow as this crystal's is often half the real one, or less."], "on_the_method": {"known_error": "These bands' gap is far from HSE06's, which our tests don't cover, and a light band's mass can then be off by a factor of two or more."}}, "run_times": {"this_property": ["r²SCAN single point with band energies (14 atoms, 192 k-points, bands at 50 k-points): 10 s on 4 vCPUs (AMD EPYC).", "r²SCAN single point with band energies, 5 runs (14 atoms, 192 k-points): from 6 s (bands at 247 k-points) to 9 s (bands at 320 k-points) on 16 vCPUs (AMD EPYC), summing to 37 s.", "BoltzTraP2, band interpolation and Boltzmann transport (14 atoms, 5 bands, 642 irreducible k-points): 26 s on 4 vCPUs (AMD EPYC).", "Together these used 12 vCPU-minutes."]}}